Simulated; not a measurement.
{"formula": "NiPt3", "space_group": "R-3m", "property": "orbital make-up of the electronic states", "method": {"name": "r²SCAN, with Löwdin's projections of the states", "program": "our DFT code", "known_error": "In our tests on 61 crystals, our DFT code and VASP agreed within 0.05 eV on a centre and 1 point on a share nine times in ten, but another choice of orbitals often changes a share by 10 to 60% of itself, and typically moves a centre by 0.1 eV, or by 0.3 for an early metal's d and 0.7 for a metal's p."}, "notes": ["Our DFT code projects the states on free atoms' orbitals, made orthogonal by Löwdin's method, and our own script averages over energy, so counts and shares are approximate.", "A shell's centre is the mean energy of the middle 80% of its filled states, over all its element's atoms, and its marks are the means around their 10% and 90% points. Its count includes its share of the bonds, so a formally empty shell has one too.", "Energies are from the Fermi level, and states are counted down to −12 eV. A shell may have gaps between its marks, so its centre is a mean and needn't be a level. Weight in a distant band can pull a mark far out, and the centre too.", "Densities of states are of both spins, and are converged to about 5%, except beside narrow peaks and in dips. Those at the Fermi level are averaged over about 0.1 eV, so beside a steep edge they take in its tail.", "The rest of the states lies in shells that aren't named, such as most elements' outer s, or in no orbital, as between the atoms. Most metals' empty p shells aren't projected on, so their neighbours' counts and shares take in part of that weight.", "These states are calculated without spin–orbit coupling, which would split Pt 5d.", "The remaining notes are on the crystal's structure and ground state.", "r²SCAN can give a metal moments that are too large, or that the real one lacks, and can choose the wrong order."], "caution": "The crystal's structure or ground state is in some doubt; see the notes after the results.", "structure": {"cell": {"a": 2.737, "c": 26.672}, "sites": [["Ni", "3a", 0, 0, 0], ["Pt", "3b", 0, 0, 0.5], ["Pt", "6c", 0, 0, 0.2565]], "relaxed_in": "r²SCAN", "starting_structure": "a calculated one from the Alexandria database"}, "values": {"filled_shells": {"Ni 3d": {"electrons_per_atom": 8.6, "centre_eV": -2.36, "lower_mark_eV": -4.6, "upper_mark_eV": -0.8}, "Pt 5d": {"electrons_per_atom": 9.0, "centre_eV": -3.43, "lower_mark_eV": -6.1, "upper_mark_eV": -0.8}}, "states_at_the_fermi_level_per_eV_per_atom": 0.77, "mean_states_per_eV_per_atom_in_ranges_from_the_fermi_level": {"−1.5 to 0 eV": 1.37, "−0.3 to 0 eV": 0.95, "0 to 0.3 eV": 0.58, "0 to 1.5 eV": 0.59}, "shares_at_the_fermi_level_percent": {"Pt 5d": 80, "Ni 3d": 11, "the rest": 9}, "states_at_the_fermi_level_per_eV_per_atom_of_its_element": {"Ni 3d": 0.33, "Pt 5d": 0.82}}, "ground_state": {"method": "r²SCAN", "program": "our DFT code", "energy_above_hull_meV_per_atom": 3, "magnetic_order": "ferromagnetic", "kind_of_order_is_decided_in_this_method": false}, "notes_on_the_results": {"notes": ["Within 1.5 eV of the Fermi level the density of states, per eV and atom and averaged over about 0.1 eV, is highest (1.76) at the lower end of that range. Within 1.5 eV of the Fermi level it is lowest (0.29) at the upper end of that range.", "The remaining notes are on the crystal's structure and ground state.", "The magnetic order is undecided, since the lowest states are too close to rank with confidence."]}, "run_times": {"this_property": ["Our DFT code, r²SCAN single point with density of states (4 atoms, 15×15×15 k-mesh, 28×28×28 k-mesh for the density of states, spin-polarised): 61 s on 16 vCPUs (AMD EPYC)."]}}